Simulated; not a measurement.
{"formula": "Nb2Au2Al", "space_group": "Cmmm", "property": "electric field gradients and quadrupole couplings", "method": {"name": "r²SCAN", "program": "dft", "known_error": "These runs use's own PAW data, which differ from the ground state's."}, "notes": ["The gradients are for atoms at rest. Vzz is the tensor's principal value of largest size. A coupling is the size of eQVzz/h, for the isotope's tabulated quadrupole moment Q (Stone, IAEA, INDC(NDS)-0833, 2021).", "Spin–orbit coupling is left out, which can move the gradients at and beside Au. In our tests it moved some heavy elements' by next to nothing, and Bi's in Bi₂Se₃ by over half."], "caution": "Some of these results are doubtful; see the notes after them.", "structure": {"cell": {"a": 4.509, "b": 13.195, "c": 2.875}, "sites": [["Nb", "4i", 0, 0.1035, 0], ["Au", "4j", 0, 0.3079, 0.5], ["Al", "2c", 0.5, 0, 0.5]], "relaxed_in": "r²SCAN", "starting_structure": "a calculated one from the Alexandria database"}, "values": {"sites": {"Nb": {"Vzz_1e21_V_per_m2": -3.72, "asymmetry": 0.72, "isotope": "93Nb", "quadrupole_coupling_size_MHz": 28.8, "highest_NQR_line_MHz": 4.59}, "Au": {"Vzz_1e21_V_per_m2": 22.6, "asymmetry": 0.55, "Vzz_axis": "along c", "isotope": "197Au", "quadrupole_coupling_size_MHz": 299, "highest_NQR_line_MHz": 157}, "Al": {"Vzz_1e21_V_per_m2": 2.11, "asymmetry": 0.04, "isotope": "27Al", "quadrupole_coupling_size_MHz": 7.49, "highest_NQR_line_MHz": 2.25}}}, "ground_state": {"method": "r²SCAN", "program": "dft", "energy_above_hull_meV_per_atom": 39, "magnetic_order": "none"}, "notes_on_the_results": {"notes": ["By Löwdin's projections in the DFT code, Au's d orbitals hold 9.54 electrons, and dxy + dx²−y² − (dxz + dyz)/2 − dz² is −0.07, with z along the axis of Vzz. These counts move charge from anions to cations, so they compare only between sites with like neighbours, and to about 0.03 electron. A positive imbalance makes Vzz more positive, but uneven p orbitals, which aren't counted, often outweigh it.", "The gradient at Au is less sure than the known error says. Those of linear gold(I) were 11 to 38% too small, and those of square-planar gold(III) up to 1.9 mm/s off, most of all where the measured one is near zero.", "At Nb and Al, a coarser mesh of k-points may change the gradient by up to a quarter, or by 0.04 × 10²¹ V/m² where it is small."]}, "run_times": {"this_property": ["r²SCAN single point with electric field gradients (5 atoms, 4,480 k-points): 44 s on 4 vCPUs (Intel Xeon).", "r²SCAN single point with electric field gradients on a coarser k-mesh as a check (5 atoms, 2,100 k-points): 30 s on 4 vCPUs (Intel Xeon).", "r²SCAN single point (5 atoms, 1,080 k-points): 16 s on 4 vCPUs (AMD EPYC).", "Together these used 6.0 vCPU-minutes."]}}